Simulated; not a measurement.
{"formula": "Y8Ir", "space_group": "P-62m", "property": "orbital make-up of the electronic states", "method": {"name": "r²SCAN, with Löwdin's projections of the states", "program": "our DFT code", "known_error": "In our tests on 61 crystals, our DFT code and VASP agreed within 0.05 eV on a centre and 1 point on a share nine times in ten, but another choice of orbitals often changes a share by 10 to 60% of itself, and typically moves a centre by 0.1 eV, or by 0.3 for an early metal's d and 0.7 for a metal's p."}, "notes": ["Our DFT code projects the states on free atoms' orbitals, made orthogonal by Löwdin's method, and our own script averages over energy, so counts and shares are approximate.", "A shell's centre is the mean energy of the middle 80% of its filled states, over all its element's atoms, and its marks are the means around their 10% and 90% points. Its count includes its share of the bonds, so a formally empty shell has one too.", "Energies are from the Fermi level, and states are counted down to −12 eV, or −17 for Y 4d. A shell may have gaps between its marks, so its centre is a mean and needn't be a level. Weight in a distant band can pull a mark far out, and the centre too.", "Densities of states are of both spins, and are converged to about 5%, except beside narrow peaks and in dips. Those at the Fermi level are averaged over about 0.1 eV, so beside a steep edge they take in its tail.", "The rest of the states lies in shells that aren't named, such as most elements' outer s, or in no orbital, as between the atoms. Most metals' empty p shells aren't projected on, so their neighbours' counts and shares take in part of that weight.", "The d shell of Y is wide enough to take in part of the neighbours' states, so its weight in the filled states and at the Fermi level can be too high.", "These states are calculated without spin–orbit coupling, which would split Ir 5d."], "caution": "The crystal's structure or ground state is in some doubt; see the notes after the results.", "values": {"filled_shells": {"Y 4d": {"electrons_per_atom": 2.0, "centre_eV": -1.08, "lower_mark_eV": -2.8, "upper_mark_eV": -0.2}, "Ir 5d": {"electrons_per_atom": 8.2, "centre_eV": -2.58, "lower_mark_eV": -3.1, "upper_mark_eV": -1.5}}, "states_at_the_fermi_level_per_eV_per_atom": 0.92, "mean_states_per_eV_per_atom_in_ranges_from_the_fermi_level": {"−1.5 to 0 eV": 1.07, "−0.3 to 0 eV": 1.01, "0 to 0.3 eV": 1.18, "0 to 1.5 eV": 1.1}, "shares_at_the_fermi_level_percent": {"Y 4d": 84, "Ir 5d": 2, "the rest": 14}, "states_at_the_fermi_level_per_eV_per_atom_of_its_element": {"Y 4d": 0.87, "Ir 5d": 0.2}}, "structure": {"cell": {"a": 9.183, "c": 3.732}, "sites": [["Y", "2c", "1/3", "2/3", 0], ["Y", "3f", 0.2351, 0, 0], ["Y", "3g", 0.6133, 0, 0.5], ["Ir", "1b", 0, 0, 0.5]], "relaxed_in": "r²SCAN", "starting_structure": "a calculated one from the Open Quantum Materials Database"}, "ground_state": {"method": "r²SCAN", "program": "our DFT code", "energy_above_hull_meV_per_atom": 64, "magnetic_order": "ferromagnetic", "kind_of_order_is_decided_in_this_method": false}, "notes_on_the_results": {"notes": ["Within 1.5 eV of the Fermi level the density of states, per eV and atom and averaged over about 0.1 eV, is highest (1.50) at −0.45 eV. Within 1.5 eV of the Fermi level it is lowest (0.70) at −1.45 eV.", "The remaining notes are on the crystal's structure and ground state.", "The magnetic order is undecided, since the lowest states are too close to rank with confidence. DFT often gives a metal weak moments that the real one lacks, so this one's may not be real."]}, "run_times": {"this_property": ["Our DFT code, r²SCAN single point with density of states (9 atoms, 250 k-points, 1,458-point k-mesh for the density of states, spin-polarised): 67 s on 16 vCPUs (AMD EPYC)."]}}